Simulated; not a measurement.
{"formula": "C3H4N9O3Rb", "space_group": "P-1", "property": "refractive index and optical absorption", "method": {"name": "r²SCAN+rVV10 by independent particles, moved to HSE06's gap, without excitons, local fields, phonons or spin–orbit coupling", "program": "dft", "known_error": "In our tests on 54 crystals with direct gaps over 1.2 eV, it missed the refractive index measured below the gap by 3% on average, while Abbe numbers were about a quarter too high, and absorption near the edge was often only half the measured."}, "notes": ["Local fields, which are strong in a molecule or a molecular ion, would lower the index most along its bonds, and can halve the birefringence, though they hardly changed a carbonate's.", "The onsets share the error of HSE06's gap. In our tests on 150 semiconductors to which it gave 1 to 4 eV, HSE06 missed the measured gap by 0.3 eV on average, and was up to about 1 eV too narrow in ionic ones.", "Coordinates of k are in the reciprocal axes of the conventional cell.", "The remaining notes are on the crystal's structure and ground state.", "The gap in r²SCAN+rVV10 is typically 20 to 30% too narrow, by our tests."], "caution": "The crystal's structure or ground state is in some doubt; see the notes after the results.", "values": {"refractive_index_at_long_wavelengths": 1.7, "electronic_permittivity": 2.88, "refractive_index_at_589_nm": 1.73, "refractive_index_at_589_nm_by_polarisation": {"at 32° from a": 1.65, "at 32° from b": 1.7, "at 30° from c": 1.83}, "birefringence_at_long_wavelengths": 0.174, "birefringence_at_589_nm": 0.185, "abbe_number": 28, "onset_of_direct_absorption_at_1_per_μm_eV": 3.65, "onset_above_band_gap_eV": 0.02, "onset_of_direct_absorption_at_10_per_μm_eV": 5.05, "direct_absorption_at_589_nm_per_μm": 0, "efficiency_of_an_ideal_solar_cell_0.5_μm_thick_by_direct_absorption_percent": 0.6}, "structure": {"cell": {"a": 7.255, "b": 7.421, "c": 18.232, "alpha": 78.15, "beta": 85.52, "gamma": 71.44}, "sites": [["Rb", "2i", 0.1266, 0.1864, 0.4243], ["Rb", "2i", 0.2174, 0.6594, 0.995], ["C", "2i", 0.0082, 0.7026, 0.7849], ["C", "2i", 0.1955, 0.6359, 0.2467], ["C", "2i", 0.3608, 0.5241, 0.2976], ["C", "2i", 0.3795, 0.1672, 0.6703], ["C", "2i", 0.3997, 0.1626, 0.8593], ["C", "2i", 0.4372, 0.976, 0.0949], ["O", "2i", 0.023, 0.9713, 0.7017], ["O", "2i", 0.1339, 0.3547, 0.5909], ["O", "2i", 0.1464, 0.9149, 0.8124], ["O", "2i", 0.2125, 0.7712, 0.4794], ["O", "2i", 0.3777, 0.1398, 0.5491], ["O", "2i", 0.491, 0.4455, 0.1228], ["N", "2i", 0.0383, 0.5483, 0.1511], ["N", "2i", 0.037, 0.5879, 0.8525], ["N", "2i", 0.0815, 0.3542, 0.2622], ["N", "2i", 0.0636, 0.8756, 0.7648], ["N", "2i", 0.108, 0.5091, 0.2199], ["N", "2i", 0.175, 0.094, 0.0351], ["N", "2i", 0.2627, 0.2275, 0.0251], ["N", "2i", 0.2811, 0.9338, 0.0795], ["N", "2i", 0.29, 0.2261, 0.598], ["N", "2i", 0.2962, 0.2405, 0.7294], ["N", "2i", 0.3537, 0.521, 0.3713], ["N", "2i", 0.3619, 0.6546, 0.661], ["N", "2i", 0.42, 0.9867, 0.2446], ["N", "2i", 0.4301, 0.1564, 0.0625], ["N", "2i", 0.4261, 0.1405, 0.7806], ["N", "2i", 0.4492, 0.9704, 0.3159], ["N", "2i", 0.4694, 0.5922, 0.6046], ["N", "2i", 0.4654, 0.5832, 0.7238], ["H", "2i", 0.0818, 0.7297, 0.2769], ["H", "2i", 0.2368, 0.7217, 0.1957], ["H", "2i", 0.2389, 0.6889, 0.4419], ["H", "2i", 0.3174, 0.7069, 0.5156], ["H", "2i", 0.2614, 0.1392, 0.8783], ["H", "2i", 0.3907, 0.3111, 0.8612], ["H", "2i", 0.4772, 0.3287, 0.1098], ["H", "2i", 0.4678, 0.591, 0.8249]], "relaxed_in": "r²SCAN+rVV10", "starting_structure": "a measured one from the Crystallography Open Database"}, "ground_state": {"method": "r²SCAN+rVV10", "program": "dft", "energy_above_hull_meV_per_atom": 449, "magnetic_order": "none"}, "notes_on_the_results": {"notes": ["Every transition is moved up by 1.02 eV, which makes the least direct gap 3.63 eV, as in HSE06. That is also its band gap.", "The transition across r²SCAN+rVV10's least direct gap, at a point near k = (0.39, 0.39, 0.47), is weak: its Kane energy 2|p|²/m is 0.01 eV, as a mean over polarisations. That is summed over the 2 transitions within about 0.03 eV of the lowest. The first transition at that point whose mean Kane energy is 1 eV or more lies 1.84 eV higher.", "Some polarisation reaches 1 per μm at 3.63 eV, and at 3.85 eV all of them do, a spread of 0.22 eV. The first polarisation lies at 43° from a and the last at 51° from b, 89° apart.", "Up to 11 eV, the mean ε₂, smoothed by 0.1 eV, has peaks of 0.49 at 4.1 eV, 2.7 at 5.6 eV, 0.78 at 6.3 eV and 4.0 at 7.5 eV.", "The remaining notes are on the crystal's structure and ground state.", "Its volume ends 6% smaller than in the measured structure from which it began."]}, "run_times": {"this_property": ["HSE06 single point with band energies (80 atoms, 9 k-points, bands at 9 k-points): 50 s on 32 vCPUs (AMD EPYC).", "r²SCAN+rVV10 single point with independent-particle optics (80 atoms, 24 k-points, 12-point k-mesh for the optics, 385 bands, k·p interpolation between the k-points): 62 s on 16 vCPUs (AMD EPYC).", "r²SCAN+rVV10 single point with independent-particle optics (80 atoms, 24 k-points, 1 k-point for the optics, 116 empty bands): 59 s on 16 vCPUs (AMD EPYC).", "Together these used 59 vCPU-minutes."]}}